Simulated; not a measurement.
{"formula": "TaNb2Ru", "space_group": "P4/mmm", "property": "plasma frequency and Fermi velocity", "method": {"name": "r²SCAN", "program": "The DFT code and BoltzTraP2 26.3.1", "known_error": "In our tests on 28 metals, its plasma frequencies missed the measured ones by 13% in the median and were mostly too high, most of all in the magnets Fe and FeSn, at 1.7 and 2.6 times the measured."}, "notes": ["BoltzTraP2 interpolated the bands from 273 irreducible k-points. The sums over the Fermi surface are at 300 K, without spin–orbit coupling. The plasma frequency is Drude's, unscreened. All electrons are taken to have one mean free path λ, which isn't calculated. Correlations that make electrons heavier are left out."], "caution": "The crystal's structure or ground state is in some doubt; see the notes after the results.", "values": {"plasma_frequency_eV": 5.72, "rms_fermi_velocity_1e5_m_per_s": 6.83, "resistivity_times_mean_free_path_1e-16_ohm_m2": 10.8, "lowest_plasma_frequency_eV": 5.49, "highest_plasma_frequency_eV": 5.83, "resistivity_times_mean_free_path_along_best_axis_1e-16_ohm_m2": 10.3, "resistivity_times_mean_free_path_along_worst_axis_1e-16_ohm_m2": 12.1}, "structure": {"cell": {"a": 4.561, "c": 3.218}, "sites": [["Ta", "1a", 0, 0, 0], ["Nb", "2e", 0, 0.5, 0.5], ["Ru", "1c", 0.5, 0.5, 0]], "relaxed_in": "r²SCAN", "starting_structure": "a calculated one from the Alexandria database"}, "ground_state": {"method": "r²SCAN", "program": "dft", "energy_above_hull_meV_per_atom": 58, "magnetic_order": "none"}, "notes_on_the_results": {"notes": ["The plasma frequency is 5.83 eV in the ab plane and 5.49 along c, with a root mean square of 5.72. On their own k-mesh, these sums have 0.45 states per eV and atom at the Fermi level.", "The resistivity times λ is 10.3 × 10⁻¹⁶ Ω m² in the ab plane and 12.1 along c, with a harmonic mean of 10.8.", "The remaining notes are on the crystal's structure and ground state.", "Another structure of this formula, one from OQMD in space group F-43m, lies 40 meV per atom below the crystal."]}, "run_times": {"this_property": ["r²SCAN single point with band energies, 3 runs (4 atoms, 648 k-points): from 10 s (bands at 110 k-points) to 17 s (bands at 320 k-points) on 4 vCPUs (Intel Xeon), summing to 40 s.", "BoltzTraP2, band interpolation and Boltzmann transport, 2 runs (4 atoms, 7 bands): 19 s (273 irreducible k-points) and 20 s (110 irreducible k-points) on 4 vCPUs (AMD EPYC).", "Together these used 5.3 vCPU-minutes."]}}